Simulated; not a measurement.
{"formula": "CsTa3O6(SeO3)2", "space_group": "P-3m1", "property": "Bader charges", "method": {"name": "r²SCAN, with Bader's analysis of the density", "program": "our DFT code", "known_error": "In our tests on over 100 crystals, our DFT code's and VASP's mean charges of an element differed by 0.01 e in the median, and by about 0.3 e at most, in perchlorates, where our DFT code's match a calculation with all the electrons."}, "notes": ["Sites are numbered by element in the order of the structure's list, and are given only where an element's atoms differ by 0.05 e or more.", "A Bader charge is not an oxidation state: in a salt it's usually smaller, and in an alloy it also counts how the atoms share the space.", "Our own script averages the atoms' charges, and gives any maximum of the density on a bond between two like atoms of a non-metal or metalloid to those atoms.", "The values leave out spin–orbit coupling.", "The remaining notes are on the crystal's structure and ground state.", "In a wide-gap oxide of Ti, V, Nb, Ta, Mo or W, the gap in r²SCAN is typically 0 to 15% below the measured edge of absorption, by our tests."], "values": {"mean_charges_e": {"Cs": 0.92, "Ta": 3.07, "Se": 2.08, "O": -1.19}, "charges_of_unlike_sites_e": {"Ta1": 3.13, "Ta2": 3.04}, "mean_basin_volumes_Å3": {"Cs": 37.0, "Ta": 9.1, "Se": 14.7, "O": 15.6}}, "structure": {"cell": {"a": 5.549, "c": 10.662}, "sites": [["Cs", "1a", 0, 0, 0], ["Ta", "1b", 0, 0, 0.5], ["Ta", "2d", "1/3", "2/3", 0.3016], ["Se", "2d", "1/3", "2/3", 0.7501], ["O", "6i", 0.1658, 0.8342, 0.3918], ["O", "6i", 0.4925, 0.5075, 0.8233]], "relaxed_in": "r²SCAN", "starting_structure": "a measured one from the Crystallography Open Database"}, "ground_state": {"method": "r²SCAN", "program": "our DFT code", "energy_above_hull_meV_per_atom": 0, "magnetic_order": "none"}, "run_times": {"this_property": ["Our DFT code, r²SCAN single point with Bader charges (18 atoms, 196 k-points): 25 s on 4 vCPUs (AMD EPYC)."]}}